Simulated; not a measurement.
{"formula": "IrSe2F", "space_group": "R3m", "property": "spin–orbit splittings at the band edges", "method": {"name": "r²SCAN with spin–orbit coupling", "program": "dft", "known_error": "In our tests on 11 semiconductors with no atom heavier than tellurium, r²SCAN's split-off energies were typically 5% under the measured ones (in Carrier and Wei, arXiv:cond-mat/0403409), while its gaps are usually too narrow, and its spin splittings have had only one test against measurement (Sakano et al., arXiv:1205.3005)."}, "notes": ["The bands, and so the gap, were made self-consistent with spin–orbit coupling, with no atom moved.", "Coordinates of k are in the reciprocal axes of the conventional cell.", "The remaining notes are on the crystal's structure and ground state.", "In our tests on compounds of Rh, Ir, Pd, Pt or Au with oxygen or a halogen, the gap in r²SCAN+rVV10 was typically 30 to 50% narrower than HSE06's, which may itself be too wide.", "With spin–orbit coupling a gap in r²SCAN+rVV10 is usually too narrow, so it needn't be nearer the real one than the gap without."], "structure": {"cell": {"a": 3.783, "c": 19.683}, "sites": [["Ir", "3a", 0, 0, 0], ["Se", "3a", 0, 0, 0.2649], ["Se", "3a", 0, 0, 0.7167], ["F", "3a", 0, 0, 0.8079]], "relaxed_in": "r²SCAN+rVV10", "starting_structure": "a calculated one from the Alexandria database"}, "values": {"r²SCAN_gap_without_the_coupling_eV": 1.59, "r²SCAN_gap_with_the_coupling_eV": 1.32, "valence_top_at": "near k = (0.11, 0.1, 0.06)", "conduction_bottom_at": "near k = (0.33, 0.32, 0.2)", "valence_spin_splitting_meV": 110, "conduction_spin_splitting_meV": 290}, "ground_state": {"method": "r²SCAN+rVV10", "program": "dft", "energy_above_hull_meV_per_atom": 142, "magnetic_order": "none"}, "notes_on_the_results": {"notes": ["Without the coupling, neither edge is a threefold level that lies clear of the other bands, so no split-off energy is given.", "Spins at the valence edge: the band's two branches lie 110 meV apart. The edge is a valley away from the k-points at which time reversal makes them meet, so it has no linear coefficient.", "Spins at the conduction edge: the band's two branches lie 286 meV apart. The edge is a valley away from the k-points at which time reversal makes them meet, so it has no linear coefficient. Of such points the band comes nearest to the edge at the zone-boundary point k = (0, 0.5, 1), 252 meV higher, near which its branches part by 2αk, with α of 0.47 eV Å across [1 2 −2] and next to nothing along it."]}, "run_times": {"this_property": ["r²SCAN single point, 2 runs (4 atoms): 5 s (108 k-points) and 7 s (500 k-points) on 4 vCPUs (AMD EPYC).", "r²SCAN single point with band energies, 4 runs (4 atoms, 108 k-points): from 4 s (bands at 30 k-points) to 6 s (bands at 15 k-points) on 4 vCPUs, summing to 21 s.", "r²SCAN+SOC single point with band energies (4 atoms, 108 k-points, with a search for the band edges over many further k-points): 14 s on 4 vCPUs (AMD EPYC).", "Together these used 3.1 vCPU-minutes."]}}